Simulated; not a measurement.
{"formula": "ZrPd8Cu2", "space_group": "C2/m", "property": "relaxed structure and formation energy", "method": {"name": "r²SCAN", "program": "dft", "known_error": "On alloys and other crystals with few anions or none in our tests, it missed measured formation enthalpies by 0.05 eV per atom and volumes by 1.5% on average. Its competing phases and elements may have used any of our builds. Put on one zero, their energies agreed within 0.13 meV per atom in nine of ten, but about one magnetic run in fifty ended in another state."}, "notes": ["A learned potential took the relaxation's first steps, and DFT finished it. No distortion of lower symmetry was looked for, except any that an order of spins or orbitals brings, so the crystal may be unstable against one.", "The hull is built from a list of measured and predicted phases of these elements, in the same method. Most of those were relaxed by a learned potential and then loosely by DFT, which in a few left the potential's cell as it was.", "In our tests the cohesive energies of 22 transition metals missed by 0.4 eV per atom on average, and a compound carries its elements' errors in proportion.", "The states at the Fermi level are averaged over about 0.1 eV.", "A label such as Pd1 counts that element's sites, in the structure's order.", "The formation energy is relative to ω-Zr (lower in r²SCAN than its usual form), fcc Pd (ferromagnetic in r²SCAN, unlike the real metal; the moments lower that metal by about 10 meV per Pd atom) and fcc Cu.", "Our list of phases has no other structure of this formula, so none was compared."], "values": {"formation_energy_eV_per_atom": -0.364, "energy_above_hull_meV_per_atom": 25, "cohesive_energy_eV_per_atom": 4.57, "band_gap_eV": 0.0, "states_at_fermi_level_per_eV_per_atom": 0.4, "unenhanced_sommerfeld_coefficient_mJ_per_K2_per_mol_of_atoms": 0.94, "density_g_per_cm3": 10.89, "volume_Å3_per_atom": 14.82, "magnetic_order": "none", "dimensions_of_bonding": 3, "is_polar": false, "nearest_neighbours_Å": {"Pd–Cu": 2.64, "Zr–Pd": 2.72}, "neighbours": {"Zr": "12 Pd at 2.72 to 2.82 Å [cuboctahedron]", "Pd1": "3 Cu (1 at 2.67 and 2 at 2.70 Å), 8 Pd at 2.73 to 2.88 Å and 1 Zr at 2.78 Å [cuboctahedron]", "Pd2": "3 Cu (1 at 2.65 and 2 at 2.82 Å), 1 Zr at 2.72 Å and 8 Pd at 2.72 to 2.79 Å [cuboctahedron]", "Pd3": "3 Cu (1 at 2.64 and 2 at 2.69 Å), 7 Pd at 2.72 to 2.81 Å and 2 Zr at 2.82 Å [cuboctahedron]", "Pd4": "1 Cu at 2.70 Å, 9 Pd at 2.74 to 2.83 Å and 2 Zr at 2.80 Å [cuboctahedron]", "Cu": "10 Pd at 2.64 to 2.82 Å and 2 Cu at 2.82 Å [cuboctahedron]"}, "shortest_distances_of_other_pairs_Å": {"Zr–Cu": 3.8, "Zr–Zr": 3.99}, "lowest_mixture_of_other_formulas": [{"formula": "PdCu", "space_group": "Pm-3m", "share_of_atoms": 0.364, "formation_energy_eV_per_atom": -0.124, "structure_is_from": "the Materials Project"}, {"formula": "ZrPd5", "space_group": "Cmmm", "share_of_atoms": 0.364, "formation_energy_eV_per_atom": -0.617, "structure_is_by_analogy": true}, {"formula": "ZrPd8", "space_group": "I4/mmm", "share_of_atoms": 0.273, "formation_energy_eV_per_atom": -0.439, "structure_is_by_analogy": true}], "energy_above_that_mixture_meV_per_atom": 25}, "structure": {"cell": {"a": 13.844, "b": 3.992, "c": 6.156, "beta": 106.56}, "sites": [["Zr", "2a", 0, 0, 0], ["Pd", "4i", 0.0979, 0, 0.4613], ["Pd", "4i", 0.1829, 0, 0.9193], ["Pd", "4i", 0.3582, 0, 0.8027], ["Pd", "4i", 0.453, 0, 0.2721], ["Cu", "4i", 0.273, 0, 0.361]], "relaxed_in": "r²SCAN", "before_relaxation": {"source": "a calculated one from the Alexandria database", "space_group": "C2/m", "cell": {"a": 14.03, "b": 4.02, "c": 6.243, "beta": 106.52}, "sites": [["Zr", "2a", 0, 0, 0], ["Pd", "4i", 0.0973, 0, 0.4611], ["Pd", "4i", 0.183, 0, 0.9175], ["Pd", "4i", 0.359, 0, 0.8046], ["Pd", "4i", 0.4531, 0, 0.2724], ["Cu", "4i", 0.2728, 0, 0.3615]]}}, "notes_on_the_results": {"notes": ["No lower state came from starting with parallel spins."]}, "run_times": {"relaxation_and_ground_state": ["The learned potential PET-MAD, first guess at the structure, which DFT may not use (11 atoms): 15 s on 4 vCPUs (AMD EPYC).", "r²SCAN single point, 2 runs (11 atoms): 14 s (200 k-points, light settings) and 20 s (72 k-points, spin-polarised) on 4 vCPUs (AMD EPYC).", "r²SCAN single point, 3 runs (11 atoms): from 11 s (200 k-points, spin-polarised, light settings) to 18 s (600 k-points) on 16 vCPUs, summing to 41 s.", "r²SCAN relaxation (11 atoms, 240 k-points, 6 steps): 13 s on 16 vCPUs (AMD EPYC).", "r²SCAN single point with band energies (11 atoms, 315 k-points, bands at 404 k-points): 17 s on 16 vCPUs (AMD EPYC).", "Together these used 22 vCPU-minutes."]}}